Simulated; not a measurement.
{"formula": "Ni5Sn", "space_group": "Cmmm", "property": "magnetic ground state among collinear orders", "method": {"name": "r²SCAN", "program": "dft", "known_error": "On metals of V to Ni other than oxides and halides in our tests, it told rightly whether a magnet has a net moment or is an antiferromagnet in 82 of 96, made strong magnets' net moments 14% too large on average, and gave moments to 13 of 22 that have no magnetic order. Its competing phases and elements may have used any of our builds. Put on one zero, their energies agreed within 0.13 meV per atom in nine of ten, but about one magnetic run in fifty ended in another state."}, "notes": ["The moments are spins alone, and a site's is that within a sphere whose radius is about 0.4 of its atom's shortest bond.", "A label such as Ni1 counts that element's sites, in the structure's order.", "The values with spin–orbit coupling rest on a further run, with no atom moved and the spins started along c. All the others leave it out.", "Moments that are too large can reverse the polarisation's sign, as they do in iron.", "In our tests r²SCAN made most magnetic metals' net moments too large, a few by over half. A weak moment can be several times too large, and even a large one may not be real."], "caution": "Some of these results are doubtful; see the notes after them.", "values": {"magnetic_order": "ferromagnetic", "kind_of_order_is_decided_in_this_method": true, "net_moment_μB_per_formula_unit": 2.07, "magnetisation_T": 0.34, "site_moments_μB": {"Ni1": 0.29, "Ni2": 0.47, "Ni3": 0.55}, "spin_polarisation_at_fermi_level_percent": -61, "with_spin_orbit": {"sizes_of_spin_moments_μB": {"Ni": {"from": 0.3, "to": 0.54}}, "net_spin_moment_μB_per_formula_unit": 2.06}, "without_it_on_the_same_k_points": {"sizes_of_spin_moments_μB": {"Ni": {"from": 0.3, "to": 0.54}}, "net_spin_moment_μB_per_formula_unit": 2.07}, "list_of_orders": [{"order": "parallel spins", "energy_meV_per_magnetic_atom": 0}, {"order": "spins opposed in half of the Ni2–Ni2 pairs at 2.44 Å, half of the Ni3–Ni3 pairs at 2.48 Å and none at 3.62 Å (0.2 μB on Ni)", "energy_meV_per_magnetic_atom": 15.6}, {"order": "spins opposed in none of the Ni3–Ni3 pairs at 2.48 Å and all at 3.62 Å (0.3 μB on only 2/5 of the Ni)", "energy_meV_per_magnetic_atom": 17.3}]}, "structure": {"cell": {"a": 3.669, "b": 10.74, "c": 3.626}, "sites": [["Ni", "2a", 0, 0, 0], ["Ni", "4i", 0, 0.325, 0], ["Ni", "4j", 0, 0.1723, 0.5], ["Sn", "2c", 0.5, 0, 0.5]], "relaxed_in": "r²SCAN", "starting_structure": "a calculated one from the Alexandria database"}, "ground_state": {"method": "r²SCAN", "program": "dft", "energy_above_hull_meV_per_atom": 51}, "notes_on_the_results": {"notes": ["By their coarse meshes of k-points, the list's energies can be several meV off.", "The polarisation is averaged over about 0.1 eV, and is negative since it favours the minority spin.", "This is the lowest state found from 27 collinear starts. The list's distances and energies, per Ni, are from rougher runs with fewer k-points, on the structure relaxed from parallel spins. With the two compared states relaxed and with the full k-points, the best other state (spins opposed in half of the Ni3–Ni3 pairs at 2.48 Å and none at 3.62 Å) lies 15.6 meV per Ni higher. The list leaves out further states, from +17.9 up."]}}